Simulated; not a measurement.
{"formula": "Na2BaPuCl8", "space_group": "P2/m", "property": "relaxed structure and formation energy", "method": {"name": "r²SCAN+rVV10", "program": "dft", "known_error": "On compounds of Pa to Cm in our tests, with or without rVV10, it missed over 50 measured formation enthalpies by 0.07 to 0.08 eV per atom and 147 volumes by 2.2% on average."}, "notes": ["DFT took every step of the relaxation. No distortion of lower symmetry was looked for, except any that an order of spins or orbitals brings, so the crystal may be unstable against one.", "The values with spin–orbit coupling rest on a further run, with no atom moved and the spins started along c. All the others leave it out. With Pa to Cm we haven't tested the coupling's effect on the formation energy against measurement, and it can differ much between functionals and between programs.", "The hull is built from a list of measured and predicted phases of these elements, in the same method. Most of those were relaxed by a learned potential and then loosely by DFT, which in a few left the potential's cell as it was.", "In our tests the cohesive energies of Th to Cm missed by up to 1 eV per atom.", "The density takes Pu's mass number as 244.", "A label such as Cl1 counts that element's sites, in the structure's order.", "The formation energy is relative to bcc Na, bcc Ba, distorted δ-Pu (not its usual form, antiferromagnetic in r²SCAN+rVV10, unlike the real metal) and Cl₂ molecules.", "Our list of phases has no other structure of this formula, so none was compared.", "A partly filled 5f shell has several states in r²SCAN, and a calculation can end in one that is up to 0.1 eV per atom above the lowest, with another gap and another ranking of the magnetic orders.", "The moments on plutonium are the spins alone, without the orbital moment, which opposes the spin and is usually as large or larger. The real moments on plutonium, and their order, may be quite different, or they may vanish.", "Plutonium has no stable isotope, so this crystal is radioactive.", "r²SCAN+rVV10 can choose the wrong magnetic order, or give one to a crystal that really has none."], "caution": "Some of these results are doubtful; see the notes after them.", "values": {"formation_energy_eV_per_atom": -2.31, "energy_above_hull_meV_per_atom": 60, "cohesive_energy_eV_per_atom": 3.87, "band_gap_eV": 0.51, "gap_is_direct": false, "least_direct_gap_eV": 0.57, "density_g_per_cm3": 3.69, "volume_Å3_per_atom": 26.69, "magnetic_order": "ferromagnetic", "kind_of_order_is_decided_in_this_method": false, "net_moment_μB_per_formula_unit": 4.0, "formation_energy_with_spin_orbit_eV_per_atom": -2.317, "band_gap_with_spin_orbit_eV": 0.67, "dimensions_of_bonding": 3, "is_polar": false, "nearest_neighbours_Å": {"Pu–Cl": 2.68, "Na–Cl": 2.81, "Ba–Cl": 3.03}, "neighbours": {"Na": "8 Cl at 2.81 to 3.15 Å [NaCl₈ cube]", "Ba": "8 Cl (2 at 3.03, 2 at 3.04 and 4 at 3.20 Å) [BaCl₈ cube]", "Pu": "8 Cl (4 at 2.68, 2 at 2.86 and 2 at 2.87 Å) [PuCl₈ cube]", "Cl1": "2 Na at 2.81 Å and 2 Ba at 3.03 and 3.04 Å", "Cl2": "2 Pu at 2.86 and 2.87 Å and 2 Na at 3.15 Å", "Cl3": "1 Pu at 2.68 Å, 2 Na at 2.99 and 3.05 Å and 1 Ba at 3.20 Å"}, "lowest_mixture_of_other_formulas": [{"formula": "PuCl4", "space_group": "C2/c", "share_of_atoms": 0.417, "formation_energy_eV_per_atom": -2.151, "structure_is_by_analogy": true}, {"formula": "NaCl", "space_group": "Fm-3m", "share_of_atoms": 0.333, "formation_energy_eV_per_atom": -2.147, "structure_is_from": "the Materials Project"}, {"formula": "BaCl2", "space_group": "Pnma", "share_of_atoms": 0.25, "formation_energy_eV_per_atom": -3.03, "structure_is_from": "the Materials Project"}], "energy_above_that_mixture_meV_per_atom": 60}, "structure": {"cell": {"a": 4.848, "b": 9.5, "c": 6.955, "beta": 90.71}, "sites": [["Na", "2i", 0, 0.2395, 0], ["Ba", "1g", 0.5, 0, 0.5], ["Pu", "1h", 0.5, 0.5, 0.5], ["Cl", "2m", 0.005, 0, 0.7628], ["Cl", "2n", 0.0028, 0.5, 0.7193], ["Cl", "4o", 0.4971, 0.2834, 0.2524]], "relaxed_in": "r²SCAN+rVV10", "before_relaxation": {"source": "a calculated one from the Alexandria database", "space_group": "P2/m", "cell": {"a": 6.594, "b": 8.999, "c": 6.609, "beta": 90.15}, "sites": [["Na", "2i", 0, 0.2341, 0], ["Ba", "1g", 0.5, 0, 0.5], ["Pu", "1h", 0.5, 0.5, 0.5], ["Cl", "2m", 0.1565, 0, 0.7886], ["Cl", "2n", 0.2013, 0.5, 0.7522], ["Cl", "4o", 0.3271, 0.2891, 0.2857]]}}, "notes_on_the_results": {"notes": ["Another state ties with parallel spins, which are shown by convention.", "The crystal's relaxation moved far from the starting structure.", "Through its 8 Cl, Na shares edges with 4 Na, 4 Ba and 4 Pu. Through its 8 Cl, Ba shares edges with 8 Na, 2 Ba and 2 Pu. Through its 8 Cl, Pu shares edges with 8 Na, 2 Ba and 2 Pu.", "Started from a learned potential's guess instead, DFT relaxes the crystal into another form, which isn't clearly lower.", "The magnetic order is undecided, since the lowest states are too close to rank with confidence.", "The band gap is indirect, from Γ to the zone-boundary point k = (0.5, 0, 0). Both edges of the gap belong to the majority spin. The least direct gap within one spin lies at the zone-boundary point k = (0.5, 0, 0). r²SCAN puts the filled 5f levels of plutonium too high and the empty ones too low, so the real gap may be much wider than r²SCAN's, as it was by 1.5 to 2 eV in our tests of three dioxides. Here k is in the reciprocal axes of the conventional cell.", "Spin–orbit coupling changes the gap by at most a third, and on average narrows the direct gaps by under a third of the least one, so the bands are taken not to be inverted by it."]}, "run_times": {"relaxation_and_ground_state": ["The learned potential PET-OMat, first guess at the structure, which DFT may not use (12 atoms): 17 s on 4 vCPUs (Intel Xeon).", "r²SCAN+rVV10 single point, 6 runs (12 atoms, spin-polarised): from 78 s (40 k-points, light settings) to 2.5 min (24 k-points) on 4 vCPUs (Intel Xeon), summing to 12 min.", "r²SCAN+rVV10 single point, 33 runs (spin-polarised): from 9 s (12 atoms, 54 k-points, light settings) to 4.2 min (24 atoms, 72 k-points) on 16 vCPUs, summing to 29 min.", "r²SCAN+rVV10 relaxation, unconverged (12 atoms, 24 k-points, spin-polarised, 31 steps): 9.0 min on 16 vCPUs (Intel Xeon).", "r²SCAN+rVV10 relaxation, 10 runs (spin-polarised): from 40 s (12 atoms, 144 k-points, 2 steps) to 14 min (24 atoms, 45 k-points, 17 steps) on 16 vCPUs, summing to 40 min.", "r²SCAN+rVV10 single point with band energies, 4 runs (12 atoms, spin-polarised): from 35 s (40 k-points, bands at 13 k-points) to 81 s (144 k-points, bands at 11 k-points) on 16 vCPUs (Intel Xeon), summing to 4.1 min.", "r²SCAN+rVV10+SOC single point with band energies, 2 runs (12 atoms, 40 k-points): 1.7 min (bands at 13 k-points) and 9.0 min (with a search for the band edges over many further k-points) on 16 vCPUs (Intel Xeon).", "Together these used 26 vCPU-hours."]}}